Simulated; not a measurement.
{"formula": "Sc4RuIr2", "space_group": "R-3m", "property": "plasma frequency and Fermi velocity", "method": {"name": "r²SCAN", "program": "The DFT code and BoltzTraP2 26.3.1", "known_error": "In our tests on 28 metals, its plasma frequencies missed the measured ones by 13% in the median and were mostly too high, most of all in the magnets Fe and FeSn, at 1.7 and 2.6 times the measured."}, "notes": ["BoltzTraP2 interpolated the bands from 3818 irreducible k-points. The sums over the Fermi surface are at 300 K, without spin–orbit coupling. The plasma frequency is Drude's, unscreened. All electrons are taken to have one mean free path λ, which isn't calculated. Correlations that make electrons heavier are left out."], "values": {"plasma_frequency_eV": 2.67, "rms_fermi_velocity_1e5_m_per_s": 3.26, "resistivity_times_mean_free_path_1e-16_ohm_m2": 24.0, "lowest_plasma_frequency_eV": 2.66, "highest_plasma_frequency_eV": 2.68, "resistivity_times_mean_free_path_along_best_axis_1e-16_ohm_m2": 23.7, "resistivity_times_mean_free_path_along_worst_axis_1e-16_ohm_m2": 24.1}, "structure": {"cell": {"a": 4.527, "c": 21.929}, "sites": [["Sc", "6c", 0, 0, 0.1259], ["Sc", "6c", 0, 0, 0.3768], ["Ru", "3a", 0, 0, 0], ["Ir", "6c", 0, 0, 0.251]], "relaxed_in": "r²SCAN", "starting_structure": "a calculated one from the Alexandria database"}, "ground_state": {"method": "r²SCAN", "program": "dft", "energy_above_hull_meV_per_atom": 40, "magnetic_order": "none"}, "notes_on_the_results": {"notes": ["The plasma frequency is 2.68 eV in the ab plane and 2.66 along c, with a root mean square of 2.67. On their own k-mesh, these sums have 0.48 states per eV and atom at the Fermi level.", "The resistivity times λ is 24.1 × 10⁻¹⁶ Ω m² in the ab plane and 23.7 along c, with a harmonic mean of 24.0."]}, "run_times": {"this_property": ["r²SCAN single point with band energies, 2 runs (7 atoms, 392 k-points): 15 s (bands at 80 k-points) and 25 s (bands at 169 k-points) on 4 vCPUs (AMD EPYC).", "r²SCAN single point with band energies, 9 runs (7 atoms, 392 k-points): from 11 s (bands at 512 k-points) to 18 s (bands at 1,273 k-points) on 16 vCPUs (AMD EPYC), summing to 2.2 min.", "BoltzTraP2, band interpolation and Boltzmann transport, 4 runs (7 atoms, 4 bands): from 4 s (80 irreducible k-points) to 9 s (1,248 irreducible k-points) on 4 vCPUs (AMD EPYC), summing to 23 s.", "BoltzTraP2, band interpolation and Boltzmann transport (7 atoms, 4 bands, 3,818 irreducible k-points): 49 s on 32 vCPUs (Intel Xeon).", "Together these used 65 vCPU-minutes."]}}